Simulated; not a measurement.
{"formula": "Sr2PtRhO6", "space_group": "C2/m", "property": "effective masses", "method": {"name": "r²SCAN without spin–orbit coupling or phonons, as the bare bands' conductivity masses, averaged over each edge's carriers at 300 K", "program": "The DFT code and BoltzTraP2 26.3.1"}, "notes": ["A carrier's mass is the harmonic mean over directions.", "The distance to the next band is the least at one k-point, among the states within 0.1 eV of the edge.", "Spin–orbit coupling on its heavy atoms can change the masses markedly.", "The moments are held in their order, which a real crystal may have lost at 300 K. Another order, even of nearly the same energy, can halve or double a heavy mass.", "The remaining notes are on the crystal's structure and ground state.", "The magnetic orders were compared without spin–orbit coupling, which is strong on Rh, and can change which is lowest.", "r²SCAN can choose the wrong magnetic order, or give one to a crystal that really has none."], "caution": "Some of these results are doubtful; see the notes after them.", "values": {"electron_mass_mₑ": 13, "electron_masses_by_direction_mₑ": {"at 2° from the normal to the ab plane": 8.4, "along b": 14, "at 2° from a": 22}, "electron_density_of_states_mass_mₑ": 12, "effective_density_of_conduction_states_at_300_K_per_cm3": 1.1e+21, "distance_to_the_next_conduction_band_of_its_spin_eV": 0.28, "hole_mass_mₑ": 1.9, "hole_masses_by_direction_mₑ": {"at 3° from the normal to the bc plane": 0.92, "along b": 2.7, "at 3° from c": 6.4}, "hole_density_of_states_mass_mₑ": 4.2, "effective_density_of_valence_states_at_300_K_per_cm3": 2.2e+20, "distance_to_the_next_valence_band_of_its_spin_eV": 0.14}, "structure": {"cell": {"a": 9.729, "b": 5.459, "c": 5.666, "beta": 124.87}, "sites": [["Sr", "4i", 0.2501, 0, 0.745], ["Pt", "2a", 0, 0, 0], ["Rh", "2d", 0, 0.5, 0.5], ["O", "4i", 0.2494, 0, 0.1657], ["O", "8j", 0.0504, 0.2482, 0.3058]], "relaxed_in": "r²SCAN", "starting_structure": "a calculated one from the Alexandria database"}, "ground_state": {"method": "r²SCAN", "program": "dft", "energy_above_hull_meV_per_atom": 51, "magnetic_order": "antiferromagnetic"}, "notes_on_the_results": {"notes": ["The gap of these bands, 0.23 eV, is well under HSE06's, 1.37, but HSE06 can overstate the gaps of such compounds, so either may be the nearer.", "The real crystal may be a metal, without these band edges.", "The magnetic cell is twice as large as the crystal's primitive cell. That folds the bands, so the next band can be the same one, brought from another wavevector.", "The remaining notes are on the crystal's structure and ground state.", "Without a U, the gap in r²SCAN of a compound with moments on an open d shell can be several times too narrow."], "on_the_method": {"known_error": "We have no test on magnets or on bands as narrow as its electrons', whose masses depend strongly on the functional, and whose real carriers often hop as small polarons."}}, "run_times": {"this_property": ["r²SCAN single point with band energies, 6 runs (20 atoms, 405 k-points, spin-polarised): from 32 s (bands at 1 k-point) to 2.2 min (bands at 320 k-points) on 16 vCPUs (AMD EPYC), summing to 6.6 min.", "BoltzTraP2, band interpolation and Boltzmann transport (20 atoms, 14 bands, 592 irreducible k-points): 8 s on 4 vCPUs (AMD EPYC).", "Together these used 1.8 vCPU-hours."]}}